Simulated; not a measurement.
{"formula": "Cu6AlSi", "space_group": "P4/mmm", "property": "orbital make-up of the electronic states", "method": {"name": "r²SCAN, with Löwdin's projections of the states", "program": "our DFT code", "known_error": "In our tests on 61 crystals, our DFT code and VASP agreed within 0.05 eV on a centre and 1 point on a share nine times in ten, but another choice of orbitals often changes a share by 10 to 60% of itself, and typically moves a centre by 0.1 eV, or by 0.3 for an early metal's d and 0.7 for a metal's p."}, "notes": ["Our DFT code projects the states on free atoms' orbitals, made orthogonal by Löwdin's method, and our own script averages over energy, so counts and shares are approximate.", "A shell's centre is the mean energy of the middle 80% of its filled states, over all its element's atoms, and its marks are the means around their 10% and 90% points. Its count includes its share of the bonds, so a formally empty shell has one too.", "Energies are from the Fermi level, and states are counted down to −12 eV, or −17 for Al 3p and Si 3p. A shell may have gaps between its marks, so its centre is a mean and needn't be a level. Weight in a distant band can pull a mark far out, and the centre too.", "Densities of states are of both spins, and are converged to about 5%, except beside narrow peaks and in dips. Those at the Fermi level are averaged over about 0.1 eV, so beside a steep edge they take in its tail.", "The rest of the states lies in shells that aren't named, such as most elements' outer s, or in no orbital, as between the atoms. Most metals' empty p shells aren't projected on, so their neighbours' counts and shares take in part of that weight."], "caution": "The crystal's structure or ground state is in some doubt; see the notes after the results.", "values": {"filled_shells": {"Cu 3d": {"electrons_per_atom": 9.7, "centre_eV": -3.59, "lower_mark_eV": -5.1, "upper_mark_eV": -2.3}, "Al 3p": {"electrons_per_atom": 2.7, "centre_eV": -4.19, "lower_mark_eV": -7.9, "upper_mark_eV": -0.6}, "Si 3p": {"electrons_per_atom": 3.4, "centre_eV": -4.36, "lower_mark_eV": -7.7, "upper_mark_eV": -0.6}}, "states_at_the_fermi_level_per_eV_per_atom": 0.27, "mean_states_per_eV_per_atom_in_ranges_from_the_fermi_level": {"−1.5 to 0 eV": 0.38, "−0.3 to 0 eV": 0.3, "0 to 0.3 eV": 0.22, "0 to 1.5 eV": 0.23}, "shares_at_the_fermi_level_percent": {"Cu 3d": 27, "Si 3p": 25, "Al 3p": 17, "the rest": 32}, "states_at_the_fermi_level_per_eV_per_atom_of_its_element": {"Cu 3d": 0.097, "Al 3p": 0.37, "Si 3p": 0.54}}, "structure": {"cell": {"a": 3.617, "c": 7.234}, "sites": [["Cu", "1a", 0, 0, 0], ["Cu", "1b", 0, 0, 0.5], ["Cu", "4i", 0, 0.5, 0.2559], ["Al", "1c", 0.5, 0.5, 0], ["Si", "1d", 0.5, 0.5, 0.5]], "relaxed_in": "r²SCAN", "starting_structure": "a calculated one from the Alexandria database"}, "ground_state": {"method": "r²SCAN", "program": "our DFT code", "energy_above_hull_meV_per_atom": 22, "magnetic_order": "none"}, "notes_on_the_results": {"notes": ["Within 1.5 eV of the Fermi level the density of states, per eV and atom and averaged over about 0.1 eV, is highest (0.48) at −1.20 eV. It stays above half of that from −1.58 to +0.08 eV, which reaches beyond those 1.5 eV. Within 1.5 eV of the Fermi level it is lowest (0.20) at +0.55 eV.", "The remaining notes are on the crystal's structure and ground state.", "Another structure of this formula, one built by analogy with a form of Cu₆AlGe, in space group Pmm2, lies 10 meV per atom below the crystal."]}, "run_times": {"this_property": ["Our DFT code, r²SCAN single point with density of states (8 atoms, 500 k-points, 2,916-point k-mesh for the density of states): 38 s on 4 vCPUs (AMD EPYC)."]}}